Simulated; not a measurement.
{"formula": "Mg2IrH5", "space_group": "I4mm", "property": "band gap", "method": {"name": "HSE06, without phonons or spin–orbit coupling, but for the values that name the coupling", "program": "dft", "known_error": "In our tests on nine compounds of Pd, Pt or Ir without moments, none an oxide, fluoride or chloride, HSE06 missed the measured gap by 0.3 eV on average, either way."}, "notes": ["In our tests on eight semiconductors of Ru or Ir, HSE06's gaps were 0.3 eV wider than measured on average, and r²SCAN's were the nearer in six.", "HSE06's band edges were sought on its k-mesh, at points where the ground state's bands lie at or near their edges, and where its own levels pointed to a narrower gap. So a place that symmetry doesn't fix is usually taken from those bands, and is only rough.", "The change that spin–orbit coupling makes to the gap is from HSE06 made self-consistent with it.", "Coordinates of k are in the reciprocal axes of the conventional cell."], "structure": {"cell": {"a": 4.562, "c": 6.97}, "sites": [["Mg", "4b", 0, 0.5, 0], ["Ir", "2a", 0, 0, 0.2481], ["H", "2a", 0, 0, 0.0083], ["H", "8c", 0.2448, 0.2448, 0.7615]], "relaxed_in": "r²SCAN", "starting_structure": "a calculated one from the Alexandria database"}, "values": {"band_gap_eV": 1.21, "gap_type": "indirect", "valence_top_at": "Γ", "conduction_bottom_at": "zone-boundary point k = (0.5, 0.5, 0)", "least_direct_gap_eV": 3.1, "least_direct_gap_at": "near k = (0.37, 0.37, 0)", "band_gap_with_spin_orbit_eV": 1.28, "least_direct_gap_with_spin_orbit_eV": 3.02}, "ground_state": {"method": "r²SCAN", "program": "dft", "energy_above_hull_meV_per_atom": 0, "band_gap_eV": 0.77, "band_gap_with_spin_orbit_eV": 0.82, "magnetic_order": "none"}, "run_times": {"this_property": ["HSE06 single point with band energies, 2 runs (8 atoms): 5 s (75 k-points, bands at 2 k-points) and 7 s (6×6×6 k-mesh, bands at 1 k-point) on 16 vCPUs (AMD EPYC).", "HSE06 single point (8 atoms, 6×6×6 k-mesh): 7 s on 16 vCPUs (AMD EPYC).", "HSE06+SOC single point with band energies (8 atoms, 75 k-points, bands at 2 k-points): 36 s on 16 vCPUs (Intel Xeon).", "Together these used 15 vCPU-minutes."]}}